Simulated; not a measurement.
{"material": "amorphous Al₂O₃", "defect": "H in place of O", "method": "These results are calculated by density functional theory, in the hybrid HSE06 unless a key names another functional. The film is modelled by 6 periodic cells, with no surface, which were chosen from 8 for a low energy and a wide gap. First the learned potential PET-MAD-S 1.6 quenched them from the melt at about 60 K/ps, with springs to keep hot anions from pairing. r²SCAN then aged each by keeping whichever of over 100 local disturbances lowered it, and r²SCAN+rVV10 relaxed it to zero stress. Plain r²SCAN then relaxed its atoms once more. Each site is a random O atom of a cell. The film only relaxes about the defect, and isn't melted or annealed with it, so an impurity that was there during growth may be bonded otherwise. Our plane-wave PAW DFT code relaxed each charge at fixed volume and spin, first in r²SCAN (500 eV) from distorted starts and from the neighbouring charges' structures, and then in HSE06 (450 eV) from the best of those, at the k-point (¼, ¼, ¼), with Γ too for the band edges. Spin–orbit coupling and zero-point motion are left out. Charged cells have Kumagai and Oba's correction, and vertical levels that of Gake et al., both in our own code, with the film's dielectric constants from perturbation theory in r²SCAN, at Γ in one to three of its cells.", "known_error": "In our tests, mostly on vacancies, H and main-group guests in oxides and nitrides, a site's thermodynamic level in HSE06 moved by 0.05 eV in VASP at the same structures (root mean square), by 0.2 in a cell four times as large, and by 0.2 with 60% more starts, which moved a mean of six sites by 0.1. Most hardly moved, and a few by 1 eV or more. Those starts moved HSE06's vertical levels by 0.4 eV, and formation energies in both HSE06 and r²SCAN by 0.2, apart from two sites in Si₃N₄. Where we compared them, HSE06's gaps of such cells lay from about 1.5 eV under measured ones (SiO₂ and AlN) to about 1 over (Nb₂O₅), so whether a level near an edge is in a real film's gap isn't settled.", "check_against_measurements": "In HSE06, eleven vertical levels in amorphous oxides were 0.9 eV from measured absorption, photoemission and detrapping energies (root mean square), which misses our bar of 0.6, though an absorption also has the attraction that these leave out. The error in a change was 1.2 eV, against 2.1 for predicting none. HSE06's thermodynamic levels in two silicate glasses failed against redox potentials in melts: under 80% of pairs were in order, and changes were worse than predicting none. A melt compensates each charge and these cells don't, and the errors follow the defect's charge, by about 1 eV for each unit.", "definitions": "A level is the Fermi level at which two relaxed charges are equal in energy, whatever barrier lies between them. A vertical level keeps the atoms of its first charge, and has no attraction between electron and hole. Each method's edges are its own highest filled and lowest empty levels of the same cell with nothing added. They can be tail states, and they and the film's own traps can lie on the miscoordinated atoms that a fast quench leaves. U is the level at which a charge gains an electron less that at which it loses one. It is given only at sites where every carrier is on or beside the defect, so its mean needn't be the difference of the mean levels. A carrier counts as spread if under about half of it lies in a sphere of 15 atoms' volume. So small a cell can't hold a shallow, hydrogen-like state. A state with no unpaired electron is spin-restricted. Each method has its own state of each charge, which is the lowest that it found, except that one with a spread carrier has to be 0.7 eV lower to count, and one with a carrier trapped elsewhere 0.5 eV. Charges that weren't tried can be lower, as the film itself can trap further carriers. A bond is any contact within 0.45 Å of the covalent radii's sum that no third atom bridges at over 80°. Formation energies have the Fermi level at the method's own valence edge, and exchange atoms with H₂ molecules and O₂ molecules. They leave out what the glass itself gained, where undoing the defect shows a gain. An atom's spin or share is that in its Voronoi cell.", "charges_tried": ["+1", "0", "−1"], "site": "2 of 6", "place_angstrom": [8.56, 5.19, 0.74], "bonds_of_the_O_that_was_there_in_r2scan": "Al at 1.81, Al at 1.84, Al at 2.07, Al at 2.26 Å", "the_host_cells_atoms_by_number_of_bonds_in_r2scan": {"Al": {"4": 15, "5": 23, "6": 6}, "O": {"3": 53, "4": 13}}, "structure_before_relaxing_made_from_the_r2scan_host": {"lattice_angstrom": [[10.613, 0.201, -0.081], [0.205, 10.437, 0.081], [-0.082, 0.079, 10.507]], "positions_angstrom": {"Al1": [0.09, 1.56, 0.84], "Al2": [10.36, 4.73, 2.03], "Al3": [6.08, 9.12, 5.41], "Al4": [9.08, 7.19, 0.72], "Al5": [10.92, 10.19, 6.19], "Al6": [1.1, 4.56, 4.69], "Al7": [6.62, 8.23, 0.24], "Al8": [9.06, 8.56, 5.36], "Al9": [1.17, 6.33, 0.69], "Al10": [4.14, 3.89, 6.07], "Al11": [7.08, 5.2, 1.77], "Al12": [8.58, 2.74, 2.85], "Al13": [2.58, 0.48, 10.49], "Al14": [9.51, 4.34, 10.03], "Al15": [2.22, 7.5, 3.26], "Al16": [2.23, 0.08, 2.8], "Al17": [2.49, 2.92, 2.47], "Al18": [5.13, 1.25, 6.06], "Al19": [7.21, 7.86, 8.08], "Al20": [0.53, 5.56, 7.91], "Al21": [8.42, 10.6, 7.16], "Al22": [1.73, 3.21, 9.79], "Al23": [7.7, 0.56, 4.2], "Al24": [4.94, 3.39, 0.65], "Al25": [4.23, 6.46, 1.15], "Al26": [4.42, 6.78, 4.52], "Al27": [8.57, 10.39, 1.24], "Al28": [3.4, 0.84, 7.99], "Al29": [3.11, 9.39, 5.75], "Al30": [7.22, 7.48, 3.51], "Al31": [3.38, 5.25, 9.05], "Al32": [4.31, 8.61, 8.99], "Al33": [5.32, 0.55, 1.58], "Al34": [9.28, 2.84, 5.79], "Al35": [1.35, 7.0, 5.89], "Al36": [0.6, 8.96, 0.97], "Al37": [8.89, 1.88, 8.99], "Al38": [0.77, 8.59, 8.83], "Al39": [8.07, 4.79, 7.88], "Al40": [5.87, 0.5, 9.29], "Al41": [1.98, 2.05, 5.36], "Al42": [5.67, 2.74, 3.42], "Al43": [5.21, 6.2, 7.2], "Al44": [8.29, 5.3, 4.63], "O45": [8.32, 8.74, 7.01], "O46": [2.55, 9.13, 3.89], "O47": [5.61, 7.96, 4.1], "O48": [4.9, 7.86, 0.37], "O49": [7.68, 9.16, 4.2], "O50": [2.32, 1.61, 3.64], "O51": [1.3, 4.11, 2.92], "O52": [4.42, 4.56, 7.69], "O53": [2.65, 3.84, 5.13], "O54": [8.09, 3.51, 9.12], "O55": [4.93, 5.49, 5.53], "O56": [3.56, 0.18, 1.6], "O57": [6.92, 5.65, 3.52], "O58": [7.93, 7.68, 9.81], "O59": [6.89, 6.04, 7.9], "O60": [4.64, 10.19, 5.4], "O61": [0.76, 0.08, 1.77], "O62": [8.58, 7.0, 4.72], "O63": [9.1, 1.82, 7.19], "O64": [3.36, 1.94, 6.51], "O65": [9.35, 4.43, 3.54], "O66": [6.83, 9.94, 0.89], "O67": [7.57, 0.63, 8.7], "O68": [8.4, 4.39, 6.17], "O69": [5.33, 2.82, 5.15], "O70": [6.1, 9.01, 8.99], "O71": [10.71, 7.76, 10.08], "O72": [4.14, 6.87, 8.51], "O73": [3.13, 7.54, 5.64], "O74": [3.75, 6.57, 2.88], "O75": [10.49, 2.8, 9.6], "O76": [10.85, 8.54, 5.49], "O77": [1.85, 2.16, 0.93], "O78": [9.48, 8.92, 1.32], "O79": [8.15, 2.31, 4.53], "O80": [1.4, 6.33, 4.22], "O81": [1.78, 4.55, 8.55], "O82": [2.77, 6.14, 10.64], "O83": [0.5, 5.4, 6.19], "O84": [0.35, 2.83, 5.37], "O85": [1.73, 7.82, 1.67], "O86": [5.88, 7.9, 6.69], "O87": [1.59, 0.27, 5.76], "O88": [7.36, 7.29, 1.71], "O89": [10.36, 6.49, 1.81], "O90": [0.6, 4.6, 0.35], "O91": [8.48, 0.91, 2.59], "O92": [5.16, 1.19, 7.84], "O93": [9.6, 5.42, 8.55], "O94": [9.32, 0.88, 0.03], "O95": [9.36, 10.47, 5.44], "O96": [4.26, 3.12, 2.33], "O97": [1.21, 7.22, 7.77], "O98": [6.96, 3.41, 2.33], "O99": [9.81, 3.02, 1.61], "O100": [6.74, 0.37, 5.86], "O101": [2.28, 1.61, 9.1], "O102": [5.49, 5.13, 0.93], "O103": [5.94, 1.0, 3.18], "O104": [5.6, 1.76, 0.26], "O105": [3.3, 9.5, 7.62], "O106": [3.5, 3.78, 10.14], "O107": [4.25, 10.33, 9.73], "O108": [1.6, 9.6, 10.1], "O109": [10.49, 9.99, 7.86], "H110": [8.56, 5.19, 0.74]}}, "gap_in_hse06_ev": 5.55, "gap_in_r2scan_ev": 4.45, "levels": [{"charges": "+1/0", "above_valence_edge_in_hse06_ev": 5.48, "below_conduction_edge_in_hse06_ev": 0.08, "above_valence_edge_in_r2scan_ev": 4.61}, {"charges": "0/−1", "above_valence_edge_in_hse06_ev": 4.74, "below_conduction_edge_in_hse06_ev": 0.81, "above_valence_edge_in_r2scan_ev": 3.95}, {"charges": "+1/−1", "above_valence_edge_in_hse06_ev": 5.11, "below_conduction_edge_in_hse06_ev": 0.45, "above_valence_edge_in_r2scan_ev": 4.28}], "vertical_levels": [{"from_charge": "0", "to_charge": "+1", "above_valence_edge_in_hse06_ev": 2.95, "below_conduction_edge_in_hse06_ev": 2.61}, {"from_charge": "−1", "to_charge": "0", "above_valence_edge_in_hse06_ev": 2.78, "below_conduction_edge_in_hse06_ev": 2.78}], "u_by_charge_in_hse06_ev": {"0": -0.74}, "states_in_hse06": [{"charge": "+1", "unpaired_electrons": 0, "lowest_of_the_charges_tried_at_fermi_levels": "below 5.11 eV", "formation_energy_in_hse06_ev": 1.57, "formation_energy_in_r2scan_ev": 2.66, "correction_included_in_hse06_ev": 0.16, "bonds_of_the_added_H": "Al at 1.72 Å", "unpaired_electrons_tried_in_either_method": [0], "starts": {"HSE06": 1, "r²SCAN": 8}, "largest_force_ev_per_angstrom": 0.017, "relaxed_positions_of_atoms_that_moved_over_0.15_angstrom": {"Al4": [9.1, 7.41, 0.66], "Al14": [9.61, 4.23, 10.01], "O85": [1.56, 7.73, 1.75], "O89": [10.1, 6.38, 1.65], "O99": [9.71, 3.11, 1.46], "H110": [8.25, 5.02, 0.69]}}, {"charge": "0", "unpaired_electrons": 1, "carriers": "on or beside the defect", "formation_energy_in_hse06_ev": 7.05, "formation_energy_in_r2scan_ev": 7.27, "bonds_of_the_added_H": "Al at 1.67, Al at 1.91 Å", "atoms_with_most_spin": [{"atom": "Al11", "spin": 0.4, "from_the_added_atom_angstrom": 2.4, "bonds": "O at 1.78, O at 1.82, O at 1.89, O at 2.12 Å"}, {"atom": "H110", "spin": 0.15}], "unpaired_electrons_tried_in_either_method": [1], "starts": {"HSE06": 2, "r²SCAN": 8}, "largest_force_ev_per_angstrom": 0.027, "relaxed_positions_of_atoms_that_moved_over_0.15_angstrom": {"Al4": [9.13, 7.25, 0.58], "Al12": [8.44, 2.62, 2.71], "Al14": [9.64, 4.41, 9.9], "Al44": [8.44, 5.35, 4.68], "O65": [9.78, 4.66, 3.83], "O89": [10.26, 6.42, 1.69], "O93": [9.68, 5.41, 8.41], "H110": [8.74, 5.42, 0.17]}}, {"charge": "−1", "unpaired_electrons": 0, "carriers": "on or beside the defect", "lowest_of_the_charges_tried_at_fermi_levels": "above 5.11 eV", "formation_energy_in_hse06_ev": 11.78, "formation_energy_in_r2scan_ev": 11.22, "correction_included_in_hse06_ev": 0.24, "bonds_of_the_added_H": "Al at 1.66, Al at 1.72 Å", "unpaired_electrons_tried_in_either_method": [0, 2], "starts": {"HSE06": 1, "r²SCAN": 16}, "largest_force_ev_per_angstrom": 0.047, "relaxed_positions_of_atoms_that_moved_over_0.15_angstrom": {"Al2": [10.27, 4.67, 2.15], "Al4": [9.14, 7.26, 0.55], "Al11": [7.24, 4.96, 1.86], "Al12": [8.43, 2.64, 2.64], "Al14": [9.56, 4.47, 9.94], "Al42": [5.5, 2.63, 3.46], "Al44": [8.44, 5.35, 4.67], "O51": [1.4, 4.25, 2.81], "O57": [7.07, 5.59, 3.55], "O58": [7.94, 7.85, 9.73], "O65": [9.85, 4.73, 3.92], "O84": [0.35, 2.72, 5.51], "O89": [10.25, 6.41, 1.7], "O91": [8.32, 0.83, 2.53], "O93": [9.7, 5.36, 8.36], "O94": [9.23, 1.0, 0.08], "O98": [6.73, 3.23, 2.35], "O99": [10.07, 2.82, 2.03], "O103": [5.82, 0.91, 3.22], "H110": [8.75, 5.7, -0.09]}}]}